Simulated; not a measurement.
{"formula": "Sr2P6O17", "space_group": "P2_1", "property": "orbital make-up of the electronic states", "method": {"name": "r²SCAN, with Löwdin's projections of the states", "program": "our DFT code", "known_error": "In our tests on 61 crystals, our DFT code and VASP agreed within 0.05 eV on a centre and 1 point on a share nine times in ten, but another choice of orbitals often changes a share by 10 to 60% of itself, and typically moves a centre by 0.1 eV, or by 0.3 for an early metal's d and 0.7 for a metal's p."}, "notes": ["Our DFT code projects the states on free atoms' orbitals, made orthogonal by Löwdin's method, and our own script averages over energy, so counts and shares are approximate.", "A shell's centre is the mean energy of the middle 80% of its filled states, over all its element's atoms, and its marks are the means around their 10% and 90% points. Its count includes its share of the bonds, so a formally empty shell has one too.", "Energies are from the valence-band top, and states are counted down to −12 eV. A shell may have gaps between its marks, so its centre is a mean and needn't be a level. Weight in a distant band can pull a mark far out, and the centre too.", "The shares of the highest filled and the lowest empty state are means over any states that are degenerate with them. Those within 0.3 eV can differ, since a flatter band nearby can outweigh that state.", "The empty d shell of Sr is projected on for the shares, and not for the counts.", "The d shell of Sr is wide enough to take in part of the neighbours' states, so its weight in the filled states can be too high.", "The remaining notes are on the crystal's structure and ground state.", "The gap in r²SCAN is typically 20 to 30% too narrow, by our tests."], "caution": "Some of these results are doubtful; see the notes after them.", "values": {"filled_shells": {"P 3p": {"electrons_per_atom": 1.2, "centre_eV": -5.77, "lower_mark_eV": -10.3, "upper_mark_eV": -1.5}, "O 2p": {"electrons_per_atom": 5.0, "centre_eV": -2.79, "lower_mark_eV": -7.4, "upper_mark_eV": -0.4}}, "shares_within_0.3_eV_of_the_valence_band_top_percent": {"O 2p": 96, "P 3p": 1, "Sr 4d": 1, "the rest": 2}, "shares_within_0.3_eV_of_the_conduction_band_bottom_percent": {"O 2p": 6, "P 3p": 1, "Sr 4d": 1, "the rest": 92}, "shares_of_the_highest_filled_state_percent": {"O 2p": 97, "P 3p": 1, "Sr 4d": 1, "the rest": 2}, "shares_of_the_lowest_empty_state_percent": {"O 2p": 4, "Sr 4d": 1, "P 3p": 1, "the rest": 94}}, "structure": {"cell": {"a": 7.189, "b": 13.318, "c": 7.204, "beta": 105.33}, "sites": [["Sr", "2a", 0.19, 0, 0.3784], ["Sr", "2a", 0.2155, 0.7143, 0.6716], ["P", "2a", 0.0134, 0.7799, 0.1016], ["P", "2a", 0.2425, 0.4595, 0.0228], ["P", "2a", 0.2592, 0.4911, 0.4466], ["P", "2a", 0.318, 0.2695, 0.4985], ["P", "2a", 0.3243, 0.9666, 0.8817], ["P", "2a", 0.34, 0.1811, 0.8839], ["O", "2a", 0.079, 0.8212, 0.3], ["O", "2a", 0.0946, 0.552, 0.4727], ["O", "2a", 0.1238, 0.1846, 0.8908], ["O", "2a", 0.1443, 0.5239, 0.8617], ["O", "2a", 0.1464, 0.7505, 0.9882], ["O", "2a", 0.1521, 0.3537, 0.031], ["O", "2a", 0.1693, 0.1924, 0.4134], ["O", "2a", 0.2064, 0.3754, 0.4618], ["O", "2a", 0.2269, 0.979, 0.0359], ["O", "2a", 0.2553, 0.5065, 0.2223], ["O", "2a", 0.2469, 0.9033, 0.7091], ["O", "2a", 0.3517, 0.076, 0.7856], ["O", "2a", 0.3634, 0.2614, 0.7338], ["O", "2a", 0.4564, 0.5155, 0.5623], ["O", "2a", 0.455, 0.435, 0.0198], ["O", "2a", 0.479, 0.1921, 0.0709], ["O", "2a", 0.4942, 0.7748, 0.5459]], "relaxed_in": "r²SCAN", "starting_structure": "a measured one from the Crystallography Open Database"}, "ground_state": {"method": "r²SCAN", "program": "our DFT code", "energy_above_hull_meV_per_atom": 0, "magnetic_order": "none"}, "notes_on_the_results": {"notes": ["What a shell has below the lowest energy that is counted, as in the 2s bands of N, O and F, is left out, so its count can be short. That limit may run through a band here, so the marks and centres of P 3p may depend on it.", "The rest of the states lies in shells that aren't named, such as most elements' outer s, or in no orbital, as between the atoms. At the conduction-band bottom it is so large that the named shells are a poor description. Most metals' empty p shells aren't projected on, so their neighbours' counts and shares take in part of that weight."]}, "run_times": {"this_property": ["Our DFT code, r²SCAN single point with density of states, 2 runs (50 atoms, 48 k-points, 320-point k-mesh for the density of states): 3.7 to 4.3 min each on 16 vCPUs (AMD EPYC).", "Of these, the runs added for the analysis of the shells (methods run: r²SCAN) used 69 vCPU-minutes.", "Of these, the runs added for the analysis of the band edges (methods run: r²SCAN) used 60 vCPU-minutes.", "A calculation may also rest on runs that weren't added for it."]}}